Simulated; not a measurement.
{"formula": "Cs3OsCl7", "space_group": "P4/mbm", "property": "Mössbauer parameters", "of": {"nucleus": "189Os"}, "method": {"name": "r²SCAN+rVV10", "program": "dft", "known_error": "These runs use the DFT code's usual PAW data, as the ground state did."}, "notes": ["The parameters are for atoms at rest. Velocities are for the γ ray of 36.2 keV. The coupling is eQVzz, for the ground level's tabulated quadrupole moment Q of +860 mb (Stone, IAEA, INDC(NDS)-0833, 2021).", "The hyperfine field rests on the calculated magnetic order, leaves out its orbital and dipolar parts, which can be as large, and isn't given as a value. It has hardly been tested at this nucleus, and may be several times off.", "The isomer shift is against a source of ¹⁸⁹Ir, from the density at the nucleus by a straight line that is fitted to the measured shifts of 5 sites. So few sites, none of them in an alloy, make the known error itself unsure, and three of them are complex ions, which we calculated in salts of our own choice. We haven't compared this nucleus's calculated couplings with measured ones.", "Spin–orbit coupling is left out, which can move the gradients at and beside Os. In our tests it moved some heavy elements' by next to nothing, and Bi's in Bi₂Se₃ by over half.", "The gradients are those of the magnetic state, whose order, uneven filling of the orbitals or slight distortion can give a site a gradient or an asymmetry that the structure's symmetry forbids.", "The gradient at Os depends on how its open d shell is filled, which spin–orbit coupling, left out here, can change. In our tests on four salts of Fe with nearly degenerate d orbitals, the splittings were mostly 1.6 to 3 times too large.", "The remaining notes are on the crystal's structure and ground state.", "Without a U, the gap in r²SCAN+rVV10 of a compound with moments on an open d shell can be several times too narrow.", "The magnetic orders were compared without spin–orbit coupling, which is strong on Os, and can change which is lowest.", "r²SCAN+rVV10 can choose the wrong magnetic order, or give one to a crystal that really has none."], "caution": "The crystal's structure or ground state is in some doubt; see the notes after the results.", "structure": {"cell": {"a": 9.877, "c": 7.11}, "sites": [["Cs", "2a", 0, 0, 0], ["Cs", "4h", 0.1789, 0.6789, 0.5], ["Os", "2d", 0, 0.5, 0], ["Cl", "2b", 0, 0, 0.5], ["Cl", "4g", 0.1681, 0.6681, 0], ["Cl", "8k", 0.3822, 0.8822, 0.2321]], "relaxed_in": "r²SCAN+rVV10", "starting_structure": "a calculated one from the Alexandria database"}, "values": {"sites": {"Os": {"isomer_shift_mm_per_s": 0.94, "quadrupole_coupling_mm_per_s": 29.23, "Vzz_1e21_V_per_m2": 41.0, "asymmetry": 0.04, "Vzz_axis": "at right angles to c", "contact_hyperfine_field_T": null}}}, "ground_state": {"method": "r²SCAN+rVV10", "program": "dft", "energy_above_hull_meV_per_atom": 36, "magnetic_order": "antiferromagnetic"}, "notes_on_the_results": {"notes": ["At Os the calculation gives a contact hyperfine field of size 53.1 T.", "By Löwdin's projections in the DFT code, Os's d orbitals hold 6.35 electrons, and dxy + dx²−y² − (dxz + dyz)/2 − dz² is +0.64, with z along the axis of Vzz. These counts move charge from anions to cations, so they compare only between sites with like neighbours, and to about 0.03 electron. A positive imbalance makes Vzz more positive, but uneven p orbitals, which aren't counted, often outweigh it.", "The remaining notes are on the crystal's structure and ground state.", "By the formula's charges, its Os has four 5d electrons, and in an octahedron spin–orbit coupling usually leaves such an ion with no moment (J = 0). So the real crystal may well have no moments on Os, and no order of them. In our tests K₂OsBr₆ and Ba₂YIrO₆ kept their moments even with the coupling, though both are really non-magnetic (Warzanowski et al., doi:10.1103/PhysRevB.108.125120, 2023; and Hammerath et al., arXiv:1707.06027, 2017)."]}, "run_times": {"this_property": ["r²SCAN+rVV10 single point with electric field gradients (44 atoms, 36 k-points, spin-polarised): 37 s on 16 vCPUs (Intel Xeon).", "r²SCAN+rVV10 single point (44 atoms, 36 k-points, spin-polarised): 1.9 min on 16 vCPUs (Intel Xeon).", "Together these used 40 vCPU-minutes."]}}